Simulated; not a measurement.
{"formula": "CoNb2S4", "space_group": "Pnnm", "property": "magnetic moments under pressure", "method": {"name": "r²SCAN, from cells of slightly less and more volume with the shape and atoms relaxed, at 0 K", "program": "dft", "known_error": "In our tests of r²SCAN on three strongly magnetic metals, the net moment's fall with pressure was within 12% of the measured one in two of them, but three times too small in YFe₂, and in 29 crystals whose d ln m/d ln V was 1 or more, another meta-GGA found no magnetic order in half, and typically differed by a factor of two in the rest."}, "notes": ["The remaining notes are on the crystal's structure and ground state.", "r²SCAN can give a metal moments that are too large, or that the real one lacks, and can choose the wrong order."], "caution": "The crystal's structure or ground state is in some doubt; see the notes after the results.", "structure": {"cell": {"a": 5.809, "b": 11.946, "c": 3.368}, "sites": [["Co", "2a", 0, 0, 0], ["Nb", "4g", 0.0052, 0.2517, 0], ["S", "4g", 0.3289, 0.6195, 0], ["S", "4g", 0.3283, 0.8804, 0]], "relaxed_in": "r²SCAN", "starting_structure": "a guess, made by putting other elements into another crystal's structure, and relaxing or resizing it with learned potentials"}, "values": {"log_moment_slope_with_log_volume": 0.79, "hydrostatic_bulk_modulus_GPa": 98.9}, "ground_state": {"method": "r²SCAN", "program": "dft", "energy_above_hull_meV_per_atom": 0, "magnetic_order": "antiferromagnetic"}, "notes_on_the_results": {"notes": ["With 2% less and more volume (steps of 0.02 in ln V), and the shape and atoms relaxed, in the same magnetic order, the pressure changes by +2.06 and −1.90 GPa, which is a bulk modulus of 98.9 GPa. Each 1% of volume changes a by 0.27%, b by 0.47% and c by 0.26%.", "The integral of the spin density's size, which is 0.36 μB per atom, changes by −1.75% when squeezed and by +1.41% when stretched, so d ln m/d ln V is 0.79.", "The remaining notes are on the crystal's structure and ground state.", "The ground state's bands, in r²SCAN, touch or overlap only slightly, and that functional can close a real gap."]}, "run_times": {"this_property": ["r²SCAN relaxation in a fixed cell, 6 runs (28 atoms, 180 k-points, spin-polarised): from 63 s (2 steps) to 2.4 min (4 steps) on 16 vCPUs (AMD EPYC), summing to 9.3 min."]}}